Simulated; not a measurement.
{"formula": "NdPdSb", "space_group": "P6_3/mmc", "property": "plasma frequency and Fermi velocity", "method": {"name": "r²SCAN", "program": "Our DFT code and BoltzTraP2 26.3.1", "known_error": "In our tests on 28 metals, its plasma frequencies missed the measured ones by 13% in the median and were mostly too high, most of all in the magnets Fe and FeSn, at 1.7 and 2.6 times the measured."}, "notes": ["BoltzTraP2 interpolated the bands from 720 irreducible k-points. The sums over the Fermi surface are at 300 K, without spin–orbit coupling. The plasma frequency is Drude's, unscreened. All electrons are taken to have one mean free path λ, which isn't calculated. Correlations that make electrons heavier are left out.", "The remaining notes are on the crystal's structure and ground state.", "A real form can lie above another if it is made at high pressure or temperature. DFT can also misrank two forms, as r²SCAN puts rutile above anatase, and hcp Co above bcc.", "Nd is calculated as trivalent, with its 4f electrons held in the core, so their moment and levels are left out. Its PAW file is pslibrary's, regenerated with an added f projector that was set by agreement with VASP.", "The ground state's values with spin–orbit coupling are our DFT code's without it, plus the changes that VASP finds in r²SCAN, since our DFT code can't add it with our PAW files that hold 4f electrons in the core."], "values": {"plasma_frequency_eV": 1.78, "rms_fermi_velocity_1e5_m_per_s": 2.71, "resistivity_times_mean_free_path_1e-16_ohm_m2": 61.6, "lowest_plasma_frequency_eV": 1.19, "highest_plasma_frequency_eV": 2.01, "resistivity_times_mean_free_path_along_best_axis_1e-16_ohm_m2": 53.0, "resistivity_times_mean_free_path_along_worst_axis_1e-16_ohm_m2": 91.5}, "structure": {"cell": {"a": 4.584, "c": 8.05}, "sites": [["Nd", "2a", 0, 0, 0], ["Pd", "2c", "1/3", "2/3", 0.25], ["Sb", "2d", "1/3", "2/3", 0.75]], "relaxed_in": "r²SCAN", "starting_structure": "a calculated one from the Materials Project"}, "ground_state": {"method": "r²SCAN", "program": "our DFT code", "energy_above_hull_meV_per_atom": 37, "magnetic_order_without_4f_moments": "none"}, "notes_on_the_results": {"notes": ["The plasma frequency is 2.01 eV in the ab plane and 1.19 along c, with a root mean square of 1.78. On their own k-mesh, these sums have 0.40 states per eV and atom at the Fermi level.", "The resistivity times λ is 53.0 × 10⁻¹⁶ Ω m² in the ab plane and 91.5 along c, with a harmonic mean of 61.6.", "The remaining notes are on the crystal's structure and ground state.", "The crystal lies 37 meV per atom above another structure of this formula, one built by analogy with a form of YPdSb, in space group F-43m."]}, "run_times": {"this_property": ["Our DFT code, r²SCAN single point with band energies, 2 runs (6 atoms, 405 k-points): 19 s (bands at 56 k-points) and 25 s (bands at 120 k-points) on 4 vCPUs (AMD EPYC).", "Our DFT code, r²SCAN single point with band energies, 5 runs (6 atoms, 405 k-points): from 8 s (bands at 308 k-points) to 14 s (bands at 320 k-points) on 16 vCPUs (AMD EPYC), summing to 57 s.", "BoltzTraP2, band interpolation and Boltzmann transport, 4 runs (6 atoms, 6 bands): from 4 s (120 irreducible k-points) to 7 s (720 irreducible k-points) on 4 vCPUs (Intel Xeon), summing to 21 s.", "Together these used 20 vCPU-minutes."]}}